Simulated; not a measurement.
{"formula": "C7H8S", "space_group": "P2_1/c", "property": "relaxed structure and formation energy", "method": {"name": "r²SCAN+rVV10", "program": "dft", "known_error": "On molecular and organic crystals with hydrogen in our tests, none with a Hubbard U, it put 14 formation energies 0.1 eV per atom below their measured enthalpies, and made volumes 5% too small, on average. Its competing phases and elements may have used any of our builds. Put on one zero, their energies agreed within 0.13 meV per atom in nine of ten, but about one magnetic run in fifty ended in another state."}, "notes": ["A learned potential took the relaxation's first steps, and DFT finished it. No distortion of lower symmetry was looked for, except any that an order of spins or orbitals brings, so the crystal may be unstable against one.", "The hull is built from a list of measured and predicted phases of these elements, in the same method. Most of those were relaxed by a learned potential and then loosely by DFT, which in a few left the potential's cell as it was.", "The formation energy leaves out zero-point energy, which matters with so much hydrogen.", "The cohesive energy is relative to free atoms, and not to free molecules.", "An organic compound can lie far above the hull and still keep, since its bonds change only over high barriers.", "The groups are judged by their atoms' distances, and leave out bonds to metals.", "A label such as C1 counts that element's sites, in the structure's order.", "The formation energy is relative to graphite, H₂ molecules and orthorhombic S₈.", "Our list of phases has no other structure of this formula, so none was compared.", "In a crystal of molecules, the gap in r²SCAN+rVV10 was typically 35 to 45% narrower than by G₀W₀ in our tests."], "values": {"formation_energy_eV_per_atom": -0.038, "energy_above_hull_meV_per_atom": 123, "cohesive_energy_eV_per_atom": 4.77, "band_gap_eV": 3.87, "gap_is_direct": false, "least_direct_gap_eV": 3.94, "density_g_per_cm3": 1.36, "volume_Å3_per_atom": 9.51, "magnetic_order": "none", "covalent_groups_of_non_metals_per_formula_unit": {"C7H8S": 1}, "dimensions_of_bonding": 0, "is_polar": false, "nearest_neighbours_Å": {"C–H": 1.08, "H–S": 1.35, "C–C": 1.39}, "neighbours": {"C1, C2, C3, C5 and C7": "1 H at 1.08 to 1.09 Å and 2 C at 1.39 to 1.40 Å (C–C–C 120 to 121°)", "C4": "3 C (2 at 1.40 and 1 at 1.50 Å)", "C6": "2 H at 1.09 Å (109° apart), 1 C at 1.50 Å and 1 S at 1.83 Å (C–C–S 113°)", "H1, H2, H4, H5, H6, H7 and H8": "1 C at 1.08 to 1.09 Å", "H3": "1 S at 1.35 Å", "S": "1 H at 1.35 Å and 1 C at 1.83 Å"}, "lowest_mixture_of_other_formulas": [{"formula": "CH4", "space_group": "I-43m", "share_of_atoms": 0.625, "formation_energy_eV_per_atom": -0.258, "structure_is_from": "the Materials Project"}, {"formula": "C", "share_of_atoms": 0.312}, {"formula": "S", "share_of_atoms": 0.062}], "energy_above_that_mixture_meV_per_atom": 123}, "structure": {"cell": {"a": 5.405, "b": 14.42, "c": 8.755, "beta": 116.89}, "sites": [["C", "4e", 0.0327, 0.1149, 0.412], ["C", "4e", 0.0623, 0.1803, 0.1675], ["C", "4e", 0.1798, 0.164, 0.3426], ["C", "4e", 0.2043, 0.648, 0.4405], ["C", "4e", 0.2341, 0.5838, 0.1939], ["C", "4e", 0.3292, 0.6616, 0.6305], ["C", "4e", 0.3522, 0.6006, 0.3693], ["H", "4e", 0.1244, 0.1015, 0.5483], ["H", "4e", 0.1782, 0.2169, 0.1125], ["H", "4e", 0.1838, 0.5099, 0.6733], ["H", "4e", 0.3049, 0.733, 0.6635], ["H", "4e", 0.3505, 0.5472, 0.1391], ["H", "4e", 0.3879, 0.1883, 0.4258], ["H", "4e", 0.4386, 0.0771, 0.0471], ["H", "4e", 0.4501, 0.1448, 0.8099], ["S", "4e", 0.1574, 0.5938, 0.732]], "relaxed_in": "r²SCAN+rVV10", "before_relaxation": {"source": "a measured one from the Crystallography Open Database", "space_group": "P2_1/c", "cell": {"a": 5.552, "b": 14.853, "c": 8.857, "beta": 117.35}, "sites": [["C", "4e", 0.0338, 0.1153, 0.4107], ["C", "4e", 0.0649, 0.1773, 0.1692], ["C", "4e", 0.1794, 0.1616, 0.3427], ["C", "4e", 0.1965, 0.6472, 0.4391], ["C", "4e", 0.227, 0.5862, 0.1954], ["C", "4e", 0.3182, 0.6614, 0.6282], ["C", "4e", 0.3416, 0.6021, 0.3691], ["H", "4e", 0.1115, 0.1039, 0.5269], ["H", "4e", 0.1634, 0.2082, 0.1245], ["H", "4e", 0.176, 0.5198, 0.677], ["H", "4e", 0.3051, 0.7248, 0.6503], ["H", "4e", 0.3259, 0.5559, 0.1503], ["H", "4e", 0.3537, 0.182, 0.4137], ["H", "4e", 0.4828, 0.0824, 0.0605], ["H", "4e", 0.4909, 0.1458, 0.8203], ["S", "4e", 0.1542, 0.5952, 0.7286]]}}, "measured": ["Measured at 150 K: a = 5.552 Å, b = 14.853 Å, c = 8.857 Å and β = 117.35° (Nayak et al., CrystEngComm, 2010; COD 7238222). The relaxed volume is 6.2% smaller. In the measured cell, the relaxed fractional coordinates put every atom but H within 0.07 Å of its measured place, and every H within 0.24 Å. A measured place of H is often rough, above all where it was found with X-rays, which hardly see H and put it too near the atom that it is bonded to."], "notes_on_the_results": {"notes": ["Its volume ends 6% smaller than in the measured structure from which it began. The calculation leaves out thermal and zero-point expansion.", "The strongest bonds, judged by their lengths, form separate C₇H₈S groups, and the shortest contact between those is H–H at 2.26 Å. Between atoms other than H it is C–C at 3.52 Å.", "No moments survive from a start with parallel spins.", "The band gap is indirect, from the zone-boundary point k = (0.5, 0, −0.5) to Γ. The least direct gap lies at a point near k = (0.45, 0, −0.49). Here k is in the reciprocal axes of the conventional cell."]}, "run_times": {"relaxation_and_ground_state": ["The learned potential PET-MAD, first guess at the structure, which DFT may not use (64 atoms): 25 s on 4 vCPUs (AMD EPYC).", "r²SCAN+rVV10 single point (64 atoms, 16 k-points, spin-polarised): 16 s on 16 vCPUs (AMD EPYC).", "r²SCAN+rVV10 relaxation, 2 runs (64 atoms): 16 s (72 k-points, 2 steps) and 47 s (16 k-points, 13 steps) on 16 vCPUs (AMD EPYC).", "r²SCAN+rVV10 single point with band energies, 3 runs (64 atoms, 24 k-points): from 9 s (bands at 14 k-points) to 22 s (bands at 86 k-points) on 16 vCPUs (AMD EPYC), summing to 40 s.", "Together these used 33 vCPU-minutes."]}}